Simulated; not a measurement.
{"formula": "Sm2(CN2)3", "space_group": "C2/m", "property": "elastic stiffness", "method": {"name": "r²SCAN, from the stresses under strains of about 1% with the atoms relaxed, at 0 K", "program": "our DFT code", "known_error": "In our tests of r²SCAN on semiconductors and insulators without moments, the bulk modulus was typically 6% from the measured one (167 crystals), and the shear modulus 4%, mostly too high (57)."}, "notes": ["The constants are the independent ones, in Voigt's notation, with x along a and y in the plane of a and b.", "The first three moduli are a polycrystal's, as Hill's means of Reuss's and Voigt's bounds, and they give the sound speeds and the Debye temperature. The hydrostatic bulk modulus is a single crystal's, in the limit of zero pressure. The minimum conductivity is Cahill's estimate of what vibrations alone would carry in the same solid fully disordered, at high temperature, and isn't the crystal's.", "An elastically stable crystal can still have unstable vibrations.", "With 4f held in the core, any softening from those electrons' order or their response to a strain is left out. In our tests on 19 such crystals of trivalent lanthanides, eight of them elements, the bulk modulus was typically 4% from the measured one.", "The remaining notes are on the crystal's structure and ground state.", "Sm is calculated as trivalent, with its 4f electrons held in the core, so their moment and levels are left out. Its PAW file is pslibrary's, regenerated with an added f projector that was set by agreement with VASP.", "Sm's empty 4f level may really lie below the conduction band, and narrow the gap.", "The gap in r²SCAN is usually too narrow, unless a real 4f level lies inside it."], "caution": "The crystal's structure or ground state is in some doubt; see the notes after the results.", "values": {"bulk_modulus_GPa": 104, "shear_modulus_GPa": 40.1, "young_modulus_GPa": 107, "poisson_ratio": 0.33, "elastically_stable": true, "elastic_constants_GPa": {"C11": 144, "C12": 57.2, "C13": 76.0, "C22": 129, "C23": 72.5, "C33": 360, "C44": 22.4, "C55": 28.3, "C66": 37.3, "C15": 13.0, "C25": 5.4, "C35": 8.5, "C46": -0.1}, "density_g_per_cm3": 4.68, "hydrostatic_bulk_modulus_GPa": 92.0, "bulk_modulus_bounds_GPa": [92.0, 116], "shear_modulus_bounds_GPa": [34.2, 46.1], "universal_anisotropy_index": 2.0, "bulk_over_shear_modulus": 2.59, "young_moduli_along_x_y_z_GPa": [109, 100, 303], "linear_compressibilities_along_x_y_z_per_TPa": [4.7, 5.39, 0.78], "longitudinal_sound_speed_km_per_s": 5.8, "transverse_sound_speed_km_per_s": 2.93, "mean_sound_speed_km_per_s": 3.28, "debye_temperature_K": 410, "minimum_lattice_thermal_conductivity_W_per_m_K": 1.1}, "structure": {"cell": {"a": 14.609, "b": 3.891, "c": 5.284, "beta": 96.07}, "sites": [["Sm", "4i", 0.1345, 0, 0.5722], ["C", "2a", 0, 0, 0], ["C", "4i", 0.3281, 0, 0.9048], ["N", "4i", 0.0114, 0, 0.2327], ["N", "4i", 0.3104, 0, 0.67], ["N", "4i", 0.3426, 0, 0.1345]], "relaxed_in": "r²SCAN", "starting_structure": "a calculated one from the Materials Project"}, "ground_state": {"method": "r²SCAN", "program": "our DFT code", "energy_above_hull_meV_per_atom": 0, "magnetic_order_without_4f_moments": "none"}, "notes_on_the_results": {"notes": ["The remaining notes are on the crystal's structure and ground state.", "Learned potentials relaxed some other structures of this formula and put them higher, and DFT didn't calculate them, so one may still be lower."]}, "run_times": {"this_property": ["Our DFT code, r²SCAN relaxation in a fixed cell for the elastic constants, 9 runs (11 atoms, 120 k-points): from 5 s (1 step) to 13 s (5 steps) on 16 vCPUs (AMD EPYC), summing to 90 s."]}}